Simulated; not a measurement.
{"formula": "Y2TiIr4Ga3", "space_group": "P-4m2", "property": "plasma frequency and Fermi velocity", "method": {"name": "r²SCAN", "program": "The DFT code and BoltzTraP2 26.3.1", "known_error": "In our tests on 28 metals, its plasma frequencies missed the measured ones by 13% in the median and were mostly too high, most of all in the magnets Fe and FeSn, at 1.7 and 2.6 times the measured."}, "notes": ["BoltzTraP2 interpolated the bands from 126 irreducible k-points. The sums over the Fermi surface are at 300 K, without spin–orbit coupling. The plasma frequency is Drude's, unscreened. All electrons are taken to have one mean free path λ, which isn't calculated. Correlations that make electrons heavier are left out."], "values": {"plasma_frequency_eV": 3.12, "rms_fermi_velocity_1e5_m_per_s": 3.69, "resistivity_times_mean_free_path_1e-16_ohm_m2": 19.3, "lowest_plasma_frequency_eV": 2.25, "highest_plasma_frequency_eV": 3.48, "resistivity_times_mean_free_path_along_best_axis_1e-16_ohm_m2": 15.6, "resistivity_times_mean_free_path_along_worst_axis_1e-16_ohm_m2": 36.8}, "structure": {"cell": {"a": 4.125, "c": 10.647}, "sites": [["Y", "2g", 0, 0.5, 0.2722], ["Ti", "1a", 0, 0, 0], ["Ir", "1c", 0.5, 0.5, 0.5], ["Ir", "1d", 0, 0, 0.5], ["Ir", "2g", 0, 0.5, 0.8601], ["Ga", "1b", 0.5, 0.5, 0], ["Ga", "2g", 0, 0.5, 0.6274]], "relaxed_in": "r²SCAN", "starting_structure": "a calculated one from the Alexandria database"}, "ground_state": {"method": "r²SCAN", "program": "dft", "energy_above_hull_meV_per_atom": 73, "magnetic_order": "none"}, "notes_on_the_results": {"notes": ["The plasma frequency is 3.48 eV in the ab plane and 2.25 along c, with a root mean square of 3.12. On their own k-mesh, these sums have 0.50 states per eV and atom at the Fermi level.", "The resistivity times λ is 15.6 × 10⁻¹⁶ Ω m² in the ab plane and 36.8 along c, with a harmonic mean of 19.3."]}, "run_times": {"this_property": ["r²SCAN single point with band energies (10 atoms, 256 k-points, bands at 50 k-points): 32 s on 4 vCPUs (Intel Xeon).", "r²SCAN single point with band energies, 2 runs (10 atoms, 256 k-points): 11 s (bands at 126 k-points) and 21 s (bands at 320 k-points) on 16 vCPUs (AMD EPYC).", "BoltzTraP2, band interpolation and Boltzmann transport, 2 runs (10 atoms, 10 bands): 3 s (50 irreducible k-points) and 4 s (126 irreducible k-points) on 4 vCPUs (AMD EPYC).", "Together these used 11 vCPU-minutes."]}}